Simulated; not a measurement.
{"formula": "NiIrF6", "space_group": "P-31c", "property": "orbital make-up of the electronic states", "method": {"name": "r²SCAN+U (U = 2.4 eV on Ni), with Löwdin's projections of the states", "program": "our DFT code", "known_error": "In our tests on eleven compounds of Cr to Ni, VASP's U, which acts on other orbitals than our DFT code's, gave the d states 1 to 9 points more of the valence edge, in one made the lowest empty state another band's, and moved the d states' centre up by up to 0.4 eV and the anion's p down by up to 0.6 in the five where those were compared, while another choice of orbitals often changes a share by 10 to 60% of itself."}, "notes": ["Our DFT code projects the states on free atoms' orbitals, made orthogonal by Löwdin's method, and our own script averages over energy, so counts and shares are approximate.", "A shell's centre is the mean energy of the middle 80% of its filled states, over all its element's atoms, and its marks are the means around their 10% and 90% points. Its count includes its share of the bonds, so a formally empty shell has one too.", "What a shell has below the lowest energy that is counted, as in the 2s bands of N, O and F, is left out, so its count can be short.", "Energies are from the valence-band top, and states are counted down to −12 eV. A shell may have gaps between its marks, so its centre is a mean and needn't be a level. Weight in a distant band can pull a mark far out, and the centre too.", "The U lowers the filled states of the shell that it acts on and raises the empty ones, so these figures depend on its size.", "The shares of the highest filled and the lowest empty state are means over any states that are degenerate with them. Those within 0.3 eV can differ, since a flatter band nearby can outweigh that state.", "The rest of the states lies in shells that aren't named, such as most elements' outer s, or in no orbital, as between the atoms. Most metals' empty p shells aren't projected on, so their neighbours' counts and shares take in part of that weight.", "These states are calculated without spin–orbit coupling, which would split Ir 5d, and could mix or swap the make-up of the band edges.", "The remaining notes are on the crystal's structure and ground state.", "The ground state's two gaps alone don't show whether spin–orbit coupling has inverted the bands.", "With spin–orbit coupling a gap in r²SCAN+U is usually too narrow, unless the bands are inverted, so it needn't be nearer the real one than the gap without.", "The magnetic orders were compared without spin–orbit coupling, which is strong on Ir, and can change which is lowest.", "r²SCAN+U can choose the wrong magnetic order, or give one to a crystal that really has none."], "caution": "The crystal's structure or ground state is in some doubt; see the notes after the results.", "values": {"filled_shells": {"Ni 3d": {"electrons_per_atom": 8.1, "centre_eV": -3.19, "lower_mark_eV": -6.2, "upper_mark_eV": -1.9}, "Ir 5d": {"electrons_per_atom": 6.4, "centre_eV": -3.21, "lower_mark_eV": -7.5, "upper_mark_eV": -0.2}, "F 2p": {"electrons_per_atom": 5.6, "centre_eV": -4.78, "lower_mark_eV": -7.1, "upper_mark_eV": -2.5}}, "shares_within_0.3_eV_of_the_valence_band_top_percent": {"Ir 5d": 65, "F 2p": 31, "Ni 3d": 3, "the rest": 1}, "shares_within_0.3_eV_of_the_conduction_band_bottom_percent": {"Ir 5d": 70, "F 2p": 28, "Ni 3d": 1, "the rest": 1}, "shares_of_the_highest_filled_state_percent": {"Ir 5d": 64, "F 2p": 35, "the rest": 1}, "shares_of_the_lowest_empty_state_percent": {"Ir 5d": 71, "F 2p": 26, "Ni 3d": 2, "the rest": 2}, "other_spins_edge_below_the_valence_band_top_eV": 0.15, "other_spins_edge_above_the_conduction_band_bottom_eV": 2.36, "top_and_bottom_have_opposite_spins": false}, "structure": {"cell": {"a": 4.877, "c": 9.209}, "sites": [["Ni", "2c", "1/3", "2/3", 0.25], ["Ir", "2b", 0, 0, 0], ["F", "12i", 0.0053, 0.3258, 0.124]], "relaxed_in": "r²SCAN+U (U = 2.4 eV on Ni)", "starting_structure": "a calculated one from the Alexandria database"}, "ground_state": {"method": "r²SCAN+U", "program": "our DFT code", "energy_above_hull_meV_per_atom": 9, "magnetic_order": "ferromagnetic"}, "notes_on_the_results": {"notes": ["The remaining notes are on the crystal's structure and ground state.", "The crystal lies 9 meV per atom above another structure of this formula, one built by analogy with a form of NiRhF₆, in space group R-3.", "The electrons with a U may settle in several states, and this is the lowest that a search found in this cell.", "The crystal has moments on Ir, which has no U, and in our tests on such compounds the gap in r²SCAN+U was typically a third of HSE06's."]}, "run_times": {"this_property": ["Our DFT code, r²SCAN+U single point with density of states (16 atoms, 196 k-points, 1,014-point k-mesh for the density of states, spin-polarised): 36 s on 16 vCPUs (AMD EPYC)."]}}